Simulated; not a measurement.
{"formula": "Pb4V2O4(Se2O5)(SeO3)4", "space_group": "Fdd2", "property": "the band gap in LAK, TASK, mTASK or HLE17, semilocal stand-ins for a hybrid", "method": {"name": "a meta-GGA made for gaps, starting from the crystal as relaxed in r²SCAN", "program": "VASP 6.6.1", "settings": {"functional": "HLE17"}, "run_in": "HLE17", "in_general": "Each meta-GGA is self-consistent on the ground state's structure and magnetic order, without spin–orbit coupling. Against measured gaps, our mean signed errors for s–p semiconductors and for insulators over 4.5 eV were: TASK +0.1 and −0.5 eV, mTASK +0.4 and +0.5, LAK −0.2 and −2.4, HLE17 −0.3 and −1.7, and r²SCAN −0.6 and −2.5. All were low for oxides with empty d shells, and TASK averaged −0.7 in oxides and fluorides. VASP gives the levels, and our own scripts find the band edges. Any check in GPAW calls Libxc through a wrapper of our own for LAK and HLE17, and makes some of its PAW files afresh.", "caveats": ["HLE17's authors scaled its exchange and correlation empirically, partly to match semiconductors' measured band gaps, and this crystal may have been among those used."]}, "structure": {"cell": {"a": 12.318, "b": 25.007, "c": 13.1}, "sites": [["Pb", "16b", 0.1047, 0.2106, 0], ["Pb", "16b", 0.1172, 0.1306, 0.7175], ["V", "16b", 0.11, 0.1324, 0.2564], ["Se", "16b", 0.0972, 0.0599, 0.9587], ["Se", "16b", 0.1075, 0.4495, 0.7252], ["Se", "16b", 0.1188, 0.0292, 0.5074], ["O", "8a", 0, 0, 0.4443], ["O", "16b", 0.0146, 0.4268, 0.5337], ["O", "16b", 0.0281, 0.404, 0.7908], ["O", "16b", 0.0458, 0.208, 0.5627], ["O", "16b", 0.046, 0.0582, 0.8387], ["O", "16b", 0.0598, 0.0564, 0.6112], ["O", "16b", 0.0636, 0.1671, 0.1602], ["O", "16b", 0.0692, 0.2251, 0.8038], ["O", "16b", 0.0723, 0.1563, 0.3949], ["O", "16b", 0.0737, 0.3296, 0.4644], ["O", "16b", 0.0858, 0.3698, 0.205]], "relaxed_in": "r²SCAN", "starting_structure": "a measured one from the Crystallography Open Database"}, "values": {"band_gap_in_HLE17_in_eV": 2.4, "excess_of_the_least_direct_gap_over_the_band_gap_in_HLE17_in_eV": 0}, "notes_on_the_results": {"notes": ["Band gap in HLE17, by VASP, on the structure that r²SCAN gave: 2.40 eV, direct, at Γ.", "Band gap in r²SCAN itself, by our DFT code in the ground state: 2.55 eV, indirect, from Γ to a point near k = (0.6, 0, 0). Here k is in the reciprocal axes of the conventional cell."]}, "run_times": {"this_calculation": ["VASP, HLE17 ground state and band-edge search (66 atoms, 9 k-points): 2.2 h on 16 vCPUs (Intel Xeon)."]}}